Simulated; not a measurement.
{"formula": "ZnAs2O4", "space_group": "P4_2/mbc", "property": "spin–orbit splittings at the band edges", "method": {"name": "r²SCAN with spin–orbit coupling", "program": "dft", "known_error": "In our tests on 11 semiconductors with no atom heavier than tellurium, r²SCAN's split-off energies were typically 5% under the measured ones (in Carrier and Wei, arXiv:cond-mat/0403409), while its gaps are usually too narrow, and its spin splittings have had only one test against measurement (Sakano et al., arXiv:1205.3005)."}, "notes": ["The bands, and so the gap, were made self-consistent with spin–orbit coupling, with no atom moved.", "The crystal has an inversion, which with time reversal keeps every level twofold, so no band's spins are split.", "The remaining notes are on the crystal's structure and ground state.", "The gap in r²SCAN is typically 20 to 30% too narrow, by our tests."], "values": {"r²SCAN_gap_without_the_coupling_eV": 3.37, "r²SCAN_gap_with_the_coupling_eV": 3.36, "valence_top_at": "M", "conduction_bottom_at": "Γ", "valence_spin_splitting_meV": 0, "valence_spin_splitting_coefficient_α_eV_Å": 0, "conduction_spin_splitting_meV": 0, "conduction_spin_splitting_coefficient_α_eV_Å": 0}, "structure": {"cell": {"a": 8.404, "c": 5.656}, "sites": [["Zn", "4d", 0, 0.5, 0.25], ["As", "8h", 0.1698, 0.1911, 0], ["O", "8g", 0.1871, 0.6871, 0.25], ["O", "8h", 0.137, 0.3955, 0]], "relaxed_in": "r²SCAN", "starting_structure": "a calculated one from the Alexandria database"}, "ground_state": {"method": "r²SCAN", "program": "dft", "energy_above_hull_meV_per_atom": 20, "magnetic_order": "none"}, "notes_on_the_results": {"notes": ["Without the coupling, neither edge is a threefold level that lies clear of the other bands, so no split-off energy is given.", "The remaining notes are on the crystal's structure and ground state.", "The crystal lies 20 meV per atom above another structure of this formula, a measured one (COD 9001071) in space group P2_1/c."]}, "run_times": {"this_property": ["r²SCAN+SOC single point with band energies (28 atoms, 24 k-points, with a search for the band edges over many further k-points): 19 s on 16 vCPUs (AMD EPYC)."]}}